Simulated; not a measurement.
{"formula": "RbSrRu2O8", "space_group": "C2/m", "property": "plasma frequency and Fermi velocity", "method": {"name": "r²SCAN", "program": "The DFT code and BoltzTraP2 26.3.1", "known_error": "In our tests on 28 metals, its plasma frequencies missed the measured ones by 13% in the median and were mostly too high, most of all in the magnets Fe and FeSn, at 1.7 and 2.6 times the measured."}, "notes": ["BoltzTraP2 interpolated the bands from 695 irreducible k-points. The sums over the Fermi surface are at 300 K, without spin–orbit coupling. The plasma frequency is Drude's, unscreened. All electrons are taken to have one mean free path λ, which isn't calculated. Correlations that make electrons heavier are left out.", "These are the figures of the magnetic order that is given, and can change much with that order.", "The remaining notes are on the crystal's structure and ground state.", "Without a U, r²SCAN can turn an insulating oxide or halide with moments into a metal.", "r²SCAN can give a metal moments that are too large, or that the real one lacks, and can choose the wrong order."], "caution": "The crystal's structure or ground state is in some doubt; see the notes after the results.", "structure": {"cell": {"a": 8.408, "b": 6.072, "c": 8.827, "beta": 94.67}, "sites": [["Rb", "2a", 0, 0, 0], ["Sr", "2c", 0, 0, 0.5], ["Ru", "4i", 0.417, 0, 0.7301], ["O", "4i", 0.2963, 0, 0.5586], ["O", "4i", 0.324, 0, 0.897], ["O", "8j", -0.0303, 0.258, 0.2755]], "relaxed_in": "r²SCAN", "starting_structure": "a calculated one from the Alexandria database"}, "values": {"plasma_frequency_eV": 0.51, "rms_fermi_velocity_1e5_m_per_s": 0.65, "resistivity_times_mean_free_path_1e-16_ohm_m2": 135, "lowest_plasma_frequency_eV": 0.41, "highest_plasma_frequency_eV": 0.59, "resistivity_times_mean_free_path_along_best_axis_1e-16_ohm_m2": 119, "resistivity_times_mean_free_path_along_worst_axis_1e-16_ohm_m2": 175, "spin_polarisation_of_current_percent": 100}, "ground_state": {"method": "r²SCAN", "program": "dft", "energy_above_hull_meV_per_atom": 69, "magnetic_order": "ferromagnetic", "kind_of_order_is_decided_in_this_method": false}, "notes_on_the_results": {"notes": ["The plasma frequency is 0.59 eV along b, 0.50 at 5° from a and 0.41 at 5° from the normal to the ab plane, with a root mean square of 0.51.", "The resistivity times λ is 119 × 10⁻¹⁶ Ω m² along b, 124 at 9° from a and 175 at 9° from the normal to the ab plane, with a harmonic mean of 135.", "The mean plasma frequency is 0.51 eV for the majority spin and 0.00 eV for the minority spin, which add in squares. In these sums the two spins have 0.43 and 0.00 states per eV and atom. With one relaxation time, the current's spin polarisation is 100%, in favour of the majority spin.", "The remaining notes are on the crystal's structure and ground state.", "The crystal's relaxation moved far from the starting structure.", "The magnetic order is undecided, since the lowest states are too close to rank with confidence.", "The ground state's Fermi level lies about 0.2 eV below a gap of about 0.5 eV, with 1 hole between them for every 12 atoms.", "The ground state leaves out spin–orbit coupling, which is strong on Ru, and can change or remove the moments, and with them the order and any gap."]}, "run_times": {"this_property": ["r²SCAN single point with band energies, 5 runs (12 atoms, 512 k-points, spin-polarised): from 29 s (bands at 95 k-points) to 53 s (bands at 320 k-points) on 16 vCPUs (Intel Xeon), summing to 3.1 min.", "BoltzTraP2, band interpolation and Boltzmann transport, 3 runs (12 atoms, 4 bands): from 2 s (95 irreducible k-points) to 3 s (695 irreducible k-points) on 4 vCPUs (AMD EPYC), summing to 7 s.", "Together these used 50 vCPU-minutes."]}}